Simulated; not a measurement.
{"formula": "K2NdTmS4", "space_group": "P2/m", "property": "relaxed structure and formation energy", "method": {"name": "r²SCAN+rVV10", "program": "our DFT code"}, "notes": ["A learned potential took the relaxation's first steps, and DFT finished it. No distortion of lower symmetry was looked for, except any that an order of spins or orbitals brings, so the crystal may be unstable against one.", "The hull is built from a list of measured and predicted phases of these elements, in the same method. Most of those were relaxed by a learned potential and then loosely by DFT, which in a few left the potential's cell as it was.", "A label such as K1 counts that element's sites, in the structure's order.", "The formation energy is relative to bcc K, double hcp Nd, hcp Tm (taken without spin, though weak 5d moments would lower that metal by about 25 meV per atom in r²SCAN with 4f frozen) and orthorhombic S₈.", "Our list of phases has no other structure of this formula, so none was compared.", "Nd and Tm are calculated as trivalent, with their 4f electrons held in the core, so those moments and levels are left out. Their PAW files are pslibrary's, regenerated with an added f projector that was set by agreement with VASP.", "Holding 4f in the core leaves false steps in formation energy from one lanthanide to the next. The energy above the hull mostly cancels these steps. A frozen 4f shell overstates the lanthanides' contraction. In our r²SCAN tests against measured cells, insulators' volumes were typically 2% too large with Pr or Nd and 1 to 2% too small with Dy to Tm, against 0.5% too large with Y, La or Lu. Tm's empty 4f level may really lie below the conduction band, and narrow the gap.", "The gap in r²SCAN+rVV10 is usually too narrow, unless a real 4f level lies inside it."], "structure": {"cell": {"a": 7.048, "b": 4.064, "c": 7.644, "beta": 107.87}, "sites": [["K", "1a", 0, 0, 0], ["K", "1e", 0.5, 0.5, 0], ["Nd", "1f", 0, 0.5, 0.5], ["Tm", "1g", 0.5, 0, 0.5], ["S", "2m", 0.2476, 0, 0.7084], ["S", "2n", 0.2761, 0.5, 0.2966]], "relaxed_in": "r²SCAN+rVV10", "before_relaxation": {"source": "a calculated one from the Alexandria database", "space_group": "P2/m", "cell": {"a": 7.102, "b": 4.098, "c": 7.751, "beta": 107.75}, "sites": [["K", "1a", 0, 0, 0], ["K", "1e", 0.5, 0.5, 0], ["Nd", "1f", 0, 0.5, 0.5], ["Tm", "1g", 0.5, 0, 0.5], ["S", "2m", 0.2457, 0, 0.7054], ["S", "2n", 0.2764, 0.5, 0.299]]}}, "values": {"formation_energy_eV_per_atom": -2.169, "energy_above_hull_meV_per_atom": 11, "band_gap_eV": 2.54, "gap_is_direct": true, "least_direct_gap_eV": 2.54, "density_g_per_cm3": 4.14, "volume_Å3_per_atom": 26.05, "magnetic_order_without_4f_moments": "none", "dimensions_of_bonding": 3, "is_polar": false, "nearest_neighbours_Å": {"Tm–S": 2.73, "Nd–S": 2.83, "K–S": 3.13}, "neighbours": {"K1": "6 S at 3.22 Å [KS₆ octahedron, angles 78 to 102°]", "K2": "6 S (2 at 3.13 and 4 at 3.14 Å) [KS₆ octahedron, angles 78 to 102°]", "Nd": "6 S (4 at 2.83 and 2 at 2.84 Å) [NdS₆ octahedron, angles 84 to 96°]", "Tm": "6 S (2 at 2.73 and 4 at 2.74 Å) [TmS₆ octahedron, angles 84 to 96°]", "S1": "1 Tm at 2.73 Å, 2 Nd at 2.83 Å and 3 K (2 at 3.14 and 1 at 3.22 Å)", "S2": "2 Tm at 2.74 Å, 1 Nd at 2.84 Å and 3 K (1 at 3.13 and 2 at 3.22 Å)"}, "lowest_mixture_of_other_formulas": [{"formula": "KNdS2", "space_group": "R-3m", "share_of_atoms": 0.5, "formation_energy_eV_per_atom": -2.15, "structure_is_from": "the Materials Project"}, {"formula": "KTmS2", "space_group": "R-3m", "share_of_atoms": 0.5, "formation_energy_eV_per_atom": -2.209}], "energy_above_that_mixture_meV_per_atom": 11}, "notes_on_the_results": {"notes": ["Through its 6 S, Nd shares edges with 2 Nd and 4 Tm. Through its 6 S, Tm shares edges with 4 Nd and 2 Tm. That count leaves out K.", "No moments survive from a start with parallel spins.", "The band gap is direct, at Γ. The conduction bands are as low at the zone-boundary point k = (0.5, 0.5, −0.5), to within 0.01 eV. Here k is in the reciprocal axes of the conventional cell."], "on_the_method": {"known_error": "On compounds with a large volume per atom in our tests, it missed measured formation enthalpies by 0.06 eV per atom and volumes by 1.7% on average. Its competing phases and elements may have used any of our builds. Put on one zero, their energies agreed within 0.13 meV per atom in nine of ten, but about one magnetic run in fifty ended in another state."}}, "run_times": {"relaxation_and_ground_state": ["The learned potential PET-OMat, first guess at the structure, which DFT may not use (8 atoms): 9 s on 4 vCPUs (AMD EPYC).", "Our DFT code, r²SCAN+rVV10 single point, 2 runs (8 atoms): 14 s (50 k-points, spin-polarised) and 22 s (200 k-points) on 4 vCPUs (Intel Xeon).", "Our DFT code, r²SCAN+rVV10 relaxation (8 atoms, 50 k-points, 5 steps): 17 s on 4 vCPUs (Intel Xeon).", "Our DFT code, r²SCAN+rVV10 single point with band energies (8 atoms, 50 k-points, bands at 111 k-points): 8 s on 16 vCPUs (Intel Xeon).", "Our DFT code, r²SCAN+rVV10 single point with band energies (8 atoms, 50 k-points, bands at 21 k-points): 16 s on 4 vCPUs (Intel Xeon).", "Together these used 7.3 vCPU-minutes."]}}